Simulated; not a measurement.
{"formula": "Li2MgBr4", "space_group": "Cmmm", "property": "point defect", "of": {"defect": "Br vacancy", "site": ["Br", "4g", 0.2615, 0, 0]}, "method": {"name": "HSE06 supercell at one k-point, with the atoms held where r²SCAN left them after a search in PBEsol, and corrected for its size", "program": "VASP 6.6.1, with our DFT code for the band gap and the permittivities, and pydefect 0.10.1 for the correction", "known_error": "Seven anion vacancies' levels were 0.5 eV from measured ones on average."}, "notes": ["The remaining notes are on the crystal's structure and ground state.", "The gap of a halide in r²SCAN is typically 25 to 35% too narrow, by our tests."], "caution": "Some of these results are doubtful; see the notes after them.", "structure": {"cell": {"a": 7.791, "b": 11.025, "c": 3.864}, "sites": [["Li", "4e", 0.25, 0.25, 0], ["Mg", "2c", 0.5, 0, 0.5], ["Br", "4g", 0.2615, 0, 0], ["Br", "4j", 0, 0.2579, 0.5]], "relaxed_in": "r²SCAN", "starting_structure": "a calculated one from the Materials Project"}, "values": {"host_band_gap_eV": 5.8, "stable_charges": [1, -1], "further_charges_may_be_stable": true, "transition_levels": [{"charges": "+1/-1", "above_valence_band_eV": 4.5, "below_conduction_band_eV": 1.31}]}, "ground_state": {"method": "r²SCAN", "program": "our DFT code", "energy_above_hull_meV_per_atom": 2, "magnetic_order": "none"}, "notes_on_the_results": {"notes": ["Charges from +1 to −3 were calculated, in a supercell of 56 atoms whose images lie 11.0 Å apart. There, at one mean-value k-point, away from Γ, VASP relaxed 15 defect structures with PBEsol, and then, with r²SCAN, the best at each charge that the defect held. A relaxation stops, often at its first step in the second functional, once it is predicted to gain under 4 meV more in the first or 8 meV in the second, and that gain is counted. One that runs out of steps may have up to 50 meV left. The size correction (after Kumagai and Oba) uses a static permittivity of 9.3 to 10.4 by axis. Of two sites it is on the one that is lowest at a charge of +1, by 0.03 eV in PBEsol. Its other charges were started only there, and on another site its levels may differ.", "VASP then ran HSE06 on four of the defect's structures and on the perfect cell, with the atoms held. Those are the states that were stable in r²SCAN or might become so, and the hybrid hasn't tested any other charge. The valence-band top is the perfect cell's highest level, moved by r²SCAN's step from its k-point to the true top, and the gap of 5.8 eV is HSE06's by our DFT code.", "As the Fermi level rises through the gap, the defect's charge goes from +1 to −1. (+1/−1) lies 4.50 eV above the valence-band top and 1.31 eV below the conduction-band bottom. It takes more than one electron at once, but there the charge 0 lies 0.03 eV higher, so near that a negative U isn't shown.", "Counting from the valence-band top, the study from r²SCAN's energies, in the same gap, has (+1/0) at 4.48 eV; (0/−1) at 4.59 eV.", "At a charge of +1, its 2 nearest Mg (at first 2.68 Å away) move about 0.35 Å outwards, and its 2 nearest Li (at first 2.76 Å away) move about 0.25 Å outwards. At a charge of −1, its 2 nearest Mg (at first 2.68 Å away) move about 0.6 Å inwards, and its 2 nearest Li (at first 2.76 Å away) move about 0.1 Å inwards.", "HSE06 often makes so wide a gap too narrow, by a few tenths of an eV or, in the widest, by over 2 eV, so levels may lie further from one edge or both than is given, and one just inside the true gap may be missed.", "The remaining notes are on the crystal's structure and ground state.", "Learned potentials relaxed some other structures of this formula and put them higher, and DFT didn't calculate them, so one may still be lower."]}, "run_times": {"this_property": ["Our DFT code, r²SCAN single point (7 atoms, 54 k-points): 5 s on 4 vCPUs (Intel Xeon).", "Our DFT code, HSE06 single point with band energies (7 atoms, 45 k-points, bands at 1 k-point): 10 s on 16 vCPUs (Intel Xeon).", "Our DFT code, r²SCAN single point with band energies (7 atoms, 128 k-points, bands at 4 k-points): 6 s on 4 vCPUs (Intel Xeon).", "Our DFT code, r²SCAN DFPT Γ-point phonons, permittivity and Born charges with their ground state (7 atoms, 54 k-points, further k-points of its own for the field's response): 15 s on 16 vCPUs (AMD EPYC).", "pydefect, finite-size charge corrections, 19 runs: 2 to 3 s each on 4 vCPUs, summing to 43 s.", "Its runs, timed or not, include those on the perfect crystal, and the semilocal search for the defect's structures."]}}